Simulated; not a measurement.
{"formula": "SrCu2Sb2", "space_group": "P4/nmm", "property": "phonon spectrum", "method": {"name": "harmonic phonons by finite displacements in r²SCAN", "program": "The DFT code for the forces and phonopy 4.13 for the interpolation, with our own scripts for the force constants and sums", "known_error": "In our tests on crystals that r²SCAN makes metals without moments, the entropy at 298 K was typically 2% from the measured one and at worst 13% too low (13 crystals), the highest optical frequency at Γ, without any longitudinal shift, typically 4% and at worst 14% (14), and the zone's boundary wasn't tested."}, "notes": ["The force constants are from frozen waves at 8 distinct wavevectors, on a superlattice that is at least 12 Å across. The softest waves were calculated again with more k-points.", "The electrons are smeared by 0.15 eV, which weakens any anomaly that comes from the Fermi surface.", "The sums over the modes are given whether or not the crystal survives to each temperature, and leave out anharmonicity, thermal expansion and the electrons' part.", "The k-points can move a metal's low modes far: in our tests a denser mesh raised one by half in one metal, and made a large imaginary one real in another.", "An instability that the Fermi surface causes between the calculated wavevectors could be missed, as could a weak one to a uniform strain.", "The Debye temperature is that of a Debye spectrum with the same mean frequency, and can lie far from the usual one, which rests on the sound waves.", "The dispersion's lines are in the reciprocal axes of the conventional cell, and run from Γ up to the wave that doubles the primitive cell. A point with * is interpolated, which is least sure for the lowest branches, and can make a real mode imaginary.", "The values leave out spin–orbit coupling."], "caution": "Some of these results are doubtful; see the notes after them.", "values": {"has_imaginary_modes": null, "highest_frequency_cm-1": 194, "optical_frequencies_at_gamma_cm-1": [16, 16, 54, 54, 82, 82, 94, 96, 96, 98, 106, 107, 107, 107, 118, 125, 127, 127, 144, 144, 153, 158, 158, 162, 162, 191, 191], "frequencies_at_zone_boundary_cm-1": {"Z": [9, 9, 32, 32, 41, 41, 58, 58, 85, 85, 94, 94, 102, 104, 107, 107, 107, 118, 127, 127, 143, 143, 143, 144, 159, 159, 161, 161, 189, 193], "R": [48, 48, 56, 56, 66, 66, 80, 80, 84, 84, 98, 98, 101, 101, 108, 108, 126, 126, 134, 134, 140, 140, 144, 144, 149, 149, 149, 149, 194, 194], "X": [48, 48, 61, 61, 66, 66, 75, 75, 86, 86, 98, 98, 103, 103, 106, 106, 122, 122, 135, 135, 140, 140, 144, 144, 149, 149, 150, 150, 194, 194], "M": [53, 53, 64, 64, 84, 84, 87, 87, 94, 94, 94, 94, 103, 103, 112, 112, 118, 118, 123, 123, 141, 141, 146, 146, 151, 151, 155, 155, 194, 194], "A": [56, 56, 69, 69, 82, 82, 87, 87, 88, 88, 94, 94, 102, 102, 112, 112, 118, 118, 128, 128, 140, 140, 149, 149, 149, 149, 153, 153, 194, 194]}, "dispersion_cm-1": {"(ζ, 0, 0)": {"ζ = 0": [0, 0, 0, 16, 16, 53, 53, 82, 82, 94, 96, 96, 98, 106, 107, 107, 107, 118, 125, 127, 127, 143, 143, 153, 158, 158, 162, 162, 191, 191], "ζ = 1/4*": [32, 32, 39, 55, 57, 66, 68, 77, 78, 90, 95, 95, 100, 101, 105, 106, 114, 117, 125, 131, 140, 144, 146, 146, 151, 152, 157, 157, 192, 193], "ζ = 1/2": [48, 48, 61, 61, 66, 66, 75, 75, 86, 86, 98, 98, 103, 103, 106, 106, 122, 122, 135, 135, 140, 140, 144, 144, 149, 149, 150, 150, 194, 194]}, "(ζ, ζ, 0)": {"ζ = 0": [0, 0, 0, 16, 16, 53, 53, 82, 82, 94, 96, 96, 98, 106, 107, 107, 107, 118, 125, 127, 127, 143, 143, 153, 158, 158, 162, 162, 191, 191], "ζ = 1/4": [42, 43, 50, 64, 69, 73, 77, 82, 85, 89, 93, 99, 100, 101, 106, 106, 114, 119, 121, 136, 139, 142, 144, 146, 147, 150, 153, 157, 192, 194], "ζ = 1/2": [53, 53, 64, 64, 84, 84, 87, 87, 94, 94, 94, 94, 103, 103, 112, 112, 118, 118, 123, 123, 141, 141, 146, 146, 151, 151, 155, 155, 194, 194]}, "(0, 0, ζ)": {"ζ = 0": [0, 0, 0, 16, 16, 53, 53, 82, 82, 94, 96, 96, 98, 106, 107, 107, 107, 118, 125, 127, 127, 143, 143, 153, 158, 158, 162, 162, 191, 191], "ζ = 1/4*": [7, 7, 23, 23, 30, 49, 49, 82, 83, 83, 95, 95, 100, 106, 107, 107, 107, 118, 127, 127, 133, 143, 143, 150, 158, 158, 161, 161, 189, 193], "ζ = 1/2": [9, 9, 32, 32, 41, 41, 58, 58, 85, 85, 94, 94, 102, 104, 107, 107, 107, 118, 127, 127, 143, 143, 143, 144, 159, 159, 161, 161, 189, 193]}}, "density_of_states": {"bin_width_cm-1": 10, "percent_of_modes": [0, 0, 1, 2, 5, 4, 4, 5, 9, 10, 12, 5, 5, 6, 14, 9, 0, 0, 0, 6]}, "mean_frequency_cm-1": 111, "mean_frequency_by_element_cm-1": {"Sr": 99, "Cu": 114, "Sb": 114}, "debye_temperature_of_the_mean_frequency_K": 213, "widest_gap_cm-1": 27, "branch_groups": [{"branches": 28, "range_cm-1": [0, 162], "kinetic_energy_percent": {"Sb": 40, "Cu": 38, "Sr": 21}}, {"branches": 2, "range_cm-1": [189, 194], "kinetic_energy_percent": {"Cu": 61, "Sb": 39}}], "zero_point_energy_meV_per_atom": 20.6, "vibrational_free_energy_meV_per_atom": {"50 K": 19, "100 K": 13, "200 K": -14, "298 K": -54, "600 K": -218, "1000 K": -496}, "vibrational_entropy_J_per_K_mol_atoms": {"50 K": 6.8, "100 K": 18.1, "200 K": 33.4, "298 K": 42.9, "600 K": 60.1, "1000 K": 72.8}, "isochoric_heat_capacity_J_per_K_mol_atoms": {"50 K": 12.0, "100 K": 20.0, "200 K": 23.5, "298 K": 24.3, "600 K": 24.8, "1000 K": 24.9}, "isochoric_specific_heat_at_298_K_J_per_g_K": 0.265, "mean_on_site_force_constant_N_per_m": {"Sr": 53, "Cu": 55, "Sb": 107}, "rms_displacement_along_one_axis_at_298_K_Å": null, "rms_displacement_along_one_axis_at_0_K_Å": null, "rms_displacement_by_axis_at_298_K_Å": null}, "measured": ["The measured heat capacity is about 24.8 J/(K·mol of atoms), at 300 K, by relaxation calorimetry (Anand et al., arXiv:1112.2722, 2011).", "A measured heat capacity is at constant pressure, and so tends to lie above one at constant volume. It also includes any share of the spins and of the conduction electrons.", "Measured: Debye temperature 234 K (CaBe2Ge2-type tetragonal, single crystal, calorimetric, low-temperature heat capacity).", "Measured: heat capacity 124 J/(mol K) (300 K, relaxation calorimetry)."], "structure": {"origin_choice": 2, "cell": {"a": 4.557, "c": 10.802}, "sites": [["Sr", "2c", 0.25, 0.25, 0.2372], ["Cu", "2a", 0.75, 0.25, 0], ["Cu", "2c", 0.25, 0.25, 0.6328], ["Sb", "2b", 0.75, 0.25, 0.5], ["Sb", "2c", 0.25, 0.25, 0.8707]], "relaxed_in": "r²SCAN", "starting_structure": "a calculated one from the Materials Project"}, "ground_state": {"method": "r²SCAN", "program": "dft", "energy_above_hull_meV_per_atom": 0, "magnetic_order": "none"}, "notes_on_the_results": {"notes": ["The zone's boundary is listed only where a wave doubles the cell. The softest mode there has 49% of its kinetic energy on Sb and 44% on Cu, and moves the atoms mostly perpendicular to c. Cu moves furthest.", "A mode at Γ or on the zone's boundary is too soft, beside the calculation's noise, to be sure of its frequency or that it's real, so the displacements are unsettled and may be far off, and the sums at 50 to 200 K are less sure than the rest.", "The remaining notes are on the crystal's structure and ground state.", "Learned potentials relaxed some other structures of this formula and put them higher, and DFT didn't calculate them, so one may still be lower."]}, "run_times": {"this_property": ["r²SCAN single point, 33 runs: from 71 s (10 atoms, 512 k-points) to 11 min (20 atoms, 256 k-points) on 4 vCPUs, summing to 2.8 h.", "r²SCAN single point, 10 runs: from 1.8 min (20 atoms, 512 k-points) to 6.0 min (40 atoms, 128 k-points) on 16 vCPUs, summing to 41 min.", "r²SCAN single point, 4 runs (40 atoms, 128 k-points): 10 to 11 s each on one H100 GPU, summing to 41 s.", "phonopy, phonon spectrum and thermal properties from given force constants (10 atoms): 2 s on 4 vCPUs (AMD EPYC).", "phonopy, phonon density of states from given force constants (10 atoms): 2 s on 4 vCPUs (AMD EPYC).", "phonopy, phonon dispersion from given force constants (10 atoms): 2 s on 4 vCPUs (AMD EPYC).", "Together these used 22 vCPU-hours and 41 s of an H100."]}}